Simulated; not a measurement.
{"material": "amorphous SiO₂/largely crystalline HfO₂ with an oxide layer of 50% Gd and 50% Sc, at 3.6×10¹⁴ cations/cm²", "family": "thinner and thicker dipole layers between amorphous silica and largely crystalline hafnia", "design": {"dopant": "Gd", "codopant": "Sc", "share": 50, "cations": 4}, "added_cations_1e14_per_cm2": {"Gd": 1.81, "Sc": 1.81}, "method": "Learned potentials made this structure. NEP89 quenched the two films, and PET-MAD relaxed them, and then, with every mass set to 25 u, melted the middle of the stack at 5000 K, held it at 3200 K for 4.5 ps, cooled it to 1400 K in 9 ps and then to 100 K, and relaxed it. r²SCAN in VASP at 420 eV (PAW, Γ point, dipole correction) then relaxed it for up to 12 steps, towards 0.12 eV/Å. Atoms tagged 0 stayed where the potentials put them, and those tagged 2 moved as one body. A threshold shift is the vacuum step of a blank, which is the same stack with a layer of HfO₂, less this stack's. The learned potential is poor for open 4f shells, so it melted Y in place of Gd, and only the DFT relaxation tells the two apart. There Gd is trivalent, with its 4f electrons held in the core, so their levels are left out of the gap. Our DFT code has no PAW file of Eu, Gd or Yb with 4f in the core, so VASP calculated these cells. The undoped ones are our DFT code's. The blank's layer has as many cations as this one. What HSE06 adds to the blank is taken from a blank with eight. No cell was tested for whether bonds still join the silica to the hafnia.", "check_against_measurements": "At this dose the method failed its check. With La, Al and Y, mean shifts from the blank were 0.165 V off, where predicting no shift gives 0.166, though the three came out in the measured order. From the stack with no layer, which wasn't the check's zero, they were 0.05 V off. The measured values were interpolated or scaled from other doses, and the other elements and quantities are unchecked at this one. Measured with Gd alone, in other stacks: about −0.35 V from a cap of unknown dose, though +0.11 V without the gate's silicon overlayer (Caraveo-Frescas et al., Applied Physics Letters, 2012). Measured with Sc alone, in other stacks: −0.05 V for a whole film of its oxide, with fixed charge taken out (Adachi et al., ECS Transactions 11(4), 157, 2007).", "limits": "There is no silicon channel, gate metal or fixed charge, and the layer was put at the interface by hand. The potentials have no explicit long-range electrostatics. PET-MAD's energies favour large dipoles more than r²SCAN's do, so it probably exaggerates differences between layers. The slab's free faces can set its gap. The melt's height is fixed by an assumed volume for each oxide, which the added thickness mostly repeats.", "note": "This is one small glass. Its step scatters from glass to glass by 0.6 to 1.2 V, depending on the layer, so only the mean of many is a prediction. A state's shares are of its weight inside VASP's PAW spheres, and another division would give other shares.", "zero_of_the_shifts": "The blank only adds HfO₂ to HfO₂, which should shift nothing, yet its vacuum step lies 0.21 ± 0.05 V from that of the stack with no layer, for an unknown cause. So the zero of these shifts is unsure by about that much, and those from the blank were mostly more negative than the measured ones. This layer's mean shift is negative from the blank and positive from the stack with no layer, so the calculation doesn't show which way it moves a threshold.", "threshold_shift_of_all_cells_V": {"mean": -0.132, "standard_error": 0.083, "cells": 128, "mean_from_the_stack_with_no_layer": 0.081}, "r2SCAN": {"vacuum_step_hafnia_less_silica_eV": -1.887, "slab_gap_eV": 3.295, "highest_filled_state_shares": {"O": 0.98, "Si": 0.02, "Hf": 0.0, "Sc": 0.0, "Gd": 0.0}, "lowest_empty_state_shares": {"O": 0.12, "Si": 0.0, "Hf": 0.29, "Sc": 0.59, "Gd": 0.0}, "threshold_shift_V": 1.195, "largest_force_left_eV_per_angstrom": 0.12, "dopants": {"Gd": {"effective_coordination_number": 5.53, "oxygen_bond_angstrom": 2.311, "share_of_its_oxygens_on_Si": 0.27, "share_of_its_oxygens_on_Hf": 0.91}, "Sc": {"effective_coordination_number": 4.77, "oxygen_bond_angstrom": 2.1, "share_of_its_oxygens_on_Si": 0.27, "share_of_its_oxygens_on_Hf": 0.82}}, "Si_O_Si_bridges": 41, "oxygens_on_one_Si": 13, "O_O_bonds": 0}, "structure_from_the_learned_potentials": {"cell_angstrom": [10.5, 10.5, 28.0], "elements": "O Si O O Si O O O O O O O Si Si O O Si Si O O Si O O O O O O Si Si O Si Si O Si Si Si O Si O O O Si Si O O O O O Si Si O O Si Si O O O O O O Si O O O O Si O O O O Si O O O O Hf O O Hf O O O O O O O Hf O O O O O O Hf O O O O Hf O O O Hf Hf O O Hf Hf O O O O O O O O Hf O Hf O Hf Hf O Hf O Hf O Hf O Hf Hf O Hf O O Hf O Hf Hf O O Hf O Hf O O O Sc O O Gd Gd Sc O", "tags": "1110101000100111000001001001111110110001010111110001001000010100101100101222221122111122212121221122121111222111111212221222212121112121222112111111111111", "positions_angstrom": [[10.409, 4.147, 9.99], [4.14, 6.869, 11.546], [6.926, 1.144, 12.411], [10.174, 3.996, 5.464], [5.493, 1.823, 11.932], [6.128, 1.006, 5.942], [5.509, 1.731, 10.308], [4.032, 7.667, 8.566], [0.287, 7.834, 7.78], [8.171, 8.088, 8.13], [8.053, 5.845, 12.431], [9.475, 1.37, 5.856], [5.433, 10.312, 6.836], [3.473, 4.377, 9.786], [9.813, 8.654, 10.124], [9.47, 0.434, 12.393], [9.619, 8.668, 8.53], [2.504, 10.096, 7.098], [2.319, 4.42, 5.843], [2.261, 8.677, 6.296], [0.765, 8.012, 6.236], [7.058, 7.058, 10.224], [1.303, 0.606, 6.725], [10.314, 9.224, 5.625], [1.162, 9.697, 11.776], [5.412, 8.695, 6.519], [7.575, 3.194, 5.766], [10.385, 3.228, 11.328], [7.898, 8.402, 14.163], [5.586, 3.363, 12.538], [7.125, 7.019, 11.84], [8.32, 1.267, 11.578], [8.815, 2.809, 11.533], [4.936, 7.294, 7.261], [0.635, 0.637, 12.324], [6.02, 3.62, 14.082], [6.409, 2.52, 8.068], [6.594, 1.3, 9.13], [6.242, 6.45, 7.708], [2.978, 3.295, 10.723], [8.523, 5.543, 8.688], [0.592, 8.319, 11.088], [10.264, 0.127, 6.509], [7.941, 0.945, 9.983], [0.363, 3.995, 12.655], [7.598, 8.417, 12.55], [5.571, 6.77, 12.26], [10.316, 5.158, 14.895], [9.132, 2.937, 6.173], [0.816, 5.0, 6.096], [6.099, 10.469, 8.319], [4.052, 5.768, 10.315], [6.217, 2.586, 6.443], [9.75, 4.507, 8.562], [3.098, 6.456, 12.711], [9.269, 3.171, 7.777], [0.504, 5.069, 7.694], [4.152, 6.164, 6.385], [0.719, 6.55, 5.532], [3.958, 8.386, 10.924], [3.755, 4.588, 6.616], [0.72, 1.828, 11.208], [2.544, 9.824, 8.69], [3.454, 4.271, 8.179], [1.724, 7.757, 10.043], [7.463, 6.754, 8.701], [4.289, 1.104, 12.72], [0.272, 7.158, 12.112], [3.888, 0.28, 6.696], [4.923, 3.544, 6.117], [3.062, 8.504, 9.545], [9.679, 10.195, 7.972], [1.406, 7.025, 18.062], [2.598, 2.353, 20.516], [10.372, 2.344, 20.71], [4.002, 7.594, 21.006], [2.63, 0.596, 22.467], [7.882, 0.596, 22.467], [7.066, 0.976, 15.804], [2.898, 9.444, 17.277], [10.366, 5.841, 20.715], [7.876, 4.095, 22.481], [6.673, 7.669, 17.727], [0.626, 2.976, 17.356], [3.917, 5.543, 16.707], [2.417, 4.417, 14.45], [9.249, 4.091, 21.006], [2.626, 4.093, 22.476], [0.191, 0.59, 22.525], [7.118, 2.286, 17.485], [2.589, 5.839, 20.519], [8.252, 5.79, 16.483], [7.839, 5.839, 20.52], [7.962, 5.714, 18.459], [7.848, 2.355, 20.52], [10.372, 9.339, 20.707], [9.031, 0.554, 18.889], [4.692, 7.692, 15.81], [1.34, 2.344, 22.098], [7.878, 7.592, 22.471], [4.883, 10.432, 15.614], [5.437, 7.599, 22.536], [3.455, 6.032, 14.755], [1.432, 9.228, 18.471], [10.16, 9.094, 17.387], [5.394, 4.994, 14.69], [4.002, 4.095, 21.005], [6.59, 2.347, 22.103], [5.118, 9.344, 20.714], [7.643, 9.829, 14.834], [6.196, 4.891, 18.037], [9.045, 4.097, 18.848], [9.028, 7.43, 18.934], [4.258, 1.236, 18.594], [6.988, 7.112, 14.724], [0.187, 7.592, 22.531], [2.429, 2.147, 18.154], [5.442, 0.595, 22.528], [9.254, 7.59, 21.003], [5.435, 4.095, 22.534], [6.004, 6.245, 16.369], [4.008, 0.597, 21.002], [2.626, 7.592, 22.473], [6.586, 5.844, 22.106], [5.123, 2.348, 20.713], [8.293, 9.229, 18.292], [5.115, 5.847, 20.72], [4.864, 9.086, 17.172], [2.596, 9.343, 20.518], [3.048, 5.987, 18.403], [8.446, 5.535, 14.348], [5.521, 2.279, 14.94], [1.338, 9.34, 22.098], [3.654, 3.936, 18.854], [7.848, 9.342, 20.518], [9.245, 2.269, 17.841], [0.184, 4.091, 22.532], [9.259, 0.592, 21.0], [6.588, 9.344, 22.1], [6.746, 10.172, 17.376], [7.6, 3.717, 14.399], [1.334, 5.839, 22.102], [4.076, 7.583, 18.865], [3.723, 1.12, 14.619], [1.309, 0.666, 18.737], [2.748, 2.054, 16.106], [1.431, 1.102, 13.713], [5.584, 2.812, 18.546], [9.018, 1.634, 15.973], [1.774, 7.015, 14.974], [0.856, 3.013, 15.002], [0.069, 7.091, 16.224], [1.058, 5.799, 13.225], [9.325, 7.707, 14.537]]}, "structure_after_r2SCAN": {"cell_angstrom": [10.5, 10.5, 28.0], "elements": "O Si O O Si O O O O O O O Si Si O O Si Si O O Si O O O O O O Si Si O Si Si O Si Si Si O Si O O O Si Si O O O O O Si Si O O Si Si O O O O O O Si O O O O Si O O O O Si O O O O Hf O O Hf O O O O O O O Hf O O O O O O Hf O O O O Hf O O O Hf Hf O O Hf Hf O O O O O O O O Hf O Hf O Hf Hf O Hf O Hf O Hf O Hf Hf O Hf O O Hf O Hf Hf O O Hf O Hf O O O Sc O O Gd Gd Sc O", "tags": "1110101000100111000001001001111110110001010111110001001000010100101100101222221122111122212121221122121111222111111212221222212121112121222112111111111111", "positions_angstrom": [[10.37, 4.105, 9.99], [3.996, 6.856, 11.526], [6.83, 1.15, 12.424], [10.174, 3.996, 5.464], [5.385, 1.777, 11.891], [6.128, 1.006, 5.942], [5.468, 1.717, 10.277], [4.032, 7.667, 8.566], [0.287, 7.834, 7.78], [8.171, 8.088, 8.13], [7.884, 5.822, 12.375], [9.475, 1.37, 5.856], [5.433, 10.312, 6.836], [3.314, 4.389, 9.767], [9.774, 8.658, 10.119], [9.375, 0.378, 12.414], [9.619, 8.668, 8.53], [2.504, 10.096, 7.098], [2.319, 4.42, 5.843], [2.261, 8.677, 6.296], [0.765, 8.012, 6.236], [6.959, 7.054, 10.185], [1.303, 0.606, 6.725], [10.314, 9.224, 5.625], [1.084, 9.578, 11.81], [5.412, 8.695, 6.519], [7.575, 3.194, 5.766], [10.341, 3.111, 11.263], [7.628, 8.381, 14.098], [5.387, 3.327, 12.47], [6.962, 7.003, 11.786], [8.233, 1.227, 11.596], [8.758, 2.755, 11.519], [4.936, 7.294, 7.261], [0.532, 0.528, 12.266], [5.749, 3.609, 14.026], [6.409, 2.52, 8.068], [6.594, 1.3, 9.13], [6.242, 6.45, 7.708], [2.693, 3.354, 10.685], [8.523, 5.543, 8.688], [0.532, 8.232, 11.053], [10.264, 0.127, 6.509], [7.903, 0.893, 10.004], [0.308, 3.809, 12.63], [7.386, 8.421, 12.48], [5.426, 6.713, 12.219], [10.035, 5.084, 14.769], [9.132, 2.937, 6.173], [0.816, 5.0, 6.096], [6.099, 10.469, 8.319], [3.916, 5.76, 10.303], [6.217, 2.586, 6.443], [9.75, 4.507, 8.562], [2.914, 6.45, 12.657], [9.269, 3.171, 7.777], [0.504, 5.069, 7.694], [4.152, 6.164, 6.385], [0.719, 6.55, 5.532], [3.874, 8.39, 10.934], [3.755, 4.588, 6.616], [0.609, 1.674, 11.107], [2.544, 9.824, 8.69], [3.454, 4.271, 8.179], [1.687, 7.72, 10.01], [7.463, 6.754, 8.701], [4.164, 1.034, 12.632], [0.109, 7.037, 11.994], [3.888, 0.28, 6.696], [4.923, 3.544, 6.117], [3.028, 8.489, 9.525], [9.679, 10.195, 7.972], [1.103, 7.024, 17.996], [2.222, 2.304, 20.358], [9.996, 2.296, 20.553], [3.626, 7.546, 20.848], [2.254, 0.548, 22.309], [7.506, 0.548, 22.309], [6.743, 0.952, 15.707], [2.554, 9.411, 17.168], [9.99, 5.793, 20.557], [7.5, 4.047, 22.324], [6.368, 7.656, 17.593], [0.299, 2.94, 17.262], [3.642, 5.564, 16.619], [2.19, 4.397, 14.412], [8.873, 4.043, 20.848], [2.25, 4.045, 22.318], [-0.185, 0.541, 22.368], [6.808, 2.252, 17.364], [2.213, 5.79, 20.361], [7.976, 5.773, 16.379], [7.463, 5.791, 20.363], [7.643, 5.665, 18.326], [7.472, 2.307, 20.362], [9.996, 9.291, 20.549], [8.671, 0.5, 18.756], [4.384, 7.685, 15.687], [0.963, 2.296, 21.94], [7.502, 7.544, 22.314], [4.546, 10.402, 15.485], [5.061, 7.551, 22.378], [3.182, 6.048, 14.681], [1.079, 9.21, 18.352], [9.822, 9.064, 17.277], [5.122, 4.988, 14.609], [3.626, 4.047, 20.848], [6.214, 2.299, 21.945], [4.742, 9.295, 20.556], [7.342, 9.784, 14.801], [5.885, 4.855, 17.9], [8.703, 4.046, 18.717], [8.673, 7.394, 18.802], [3.902, 1.166, 18.479], [6.711, 7.09, 14.636], [-0.189, 7.544, 22.373], [2.083, 2.107, 18.026], [5.066, 0.547, 22.37], [8.878, 7.542, 20.845], [5.059, 4.047, 22.377], [5.701, 6.25, 16.266], [3.632, 0.549, 20.844], [2.25, 7.544, 22.315], [6.21, 5.796, 21.948], [4.747, 2.3, 20.555], [7.939, 9.183, 18.137], [4.739, 5.799, 20.562], [4.516, 9.095, 17.034], [2.22, 9.294, 20.36], [2.726, 5.956, 18.279], [8.174, 5.498, 14.282], [5.219, 2.275, 14.871], [0.962, 9.291, 21.94], [3.301, 3.886, 18.708], [7.472, 9.294, 20.361], [8.918, 2.208, 17.728], [-0.192, 4.043, 22.374], [8.883, 0.543, 20.843], [6.212, 9.296, 21.942], [6.378, 10.167, 17.284], [7.327, 3.695, 14.357], [0.958, 5.791, 21.944], [3.757, 7.537, 18.734], [3.435, 1.11, 14.472], [0.951, 0.638, 18.607], [2.466, 2.007, 16.015], [1.345, 1.024, 13.633], [5.24, 2.76, 18.402], [8.697, 1.545, 15.892], [1.476, 6.962, 14.862], [0.6, 2.961, 14.901], [-0.238, 7.036, 16.145], [0.854, 5.683, 13.13], [9.05, 7.676, 14.45]]}, "run_times": ["melt and quench of 2 cells with the learned potential PET-MAD, 64 runs (154 atoms): 2,725 to 5,747 s each on 4 vCPUs (AMD EPYC, Intel Xeon).", "r²SCAN relaxation in VASP, 128 runs (154 atoms): 889 to 4,118 s each on 16 vCPUs (AMD EPYC, Intel Xeon).", "HSE06 single point in VASP, 4 runs (154 atoms): 1,072 to 1,148 s each on 16 vCPUs (AMD EPYC, Intel Xeon)."]}